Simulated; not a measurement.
{"step": "Al(N(CH3)2)3I* → Al(N(CH3)2)2I* + N(CH3)2*", "face": "Al₃Ti(110)", "about": "Part of a network of reactions for the thermal atomic layer deposition of Al3Ti on itself. The slab was cut from the crystal at rev-vdW-DF2's lattice (a = 3.833, c = 8.610 Å), and is 8.1 Å thick, with its lowest 57% of atoms held and Al outermost. In rev-vdW-DF2 it had the lowest surface energy of 23 endings of 9 low-index faces that aren't polar, each in its smallest cell, at chemical potentials midway between those of the film's equilibria with its two neighbouring solids. In rev-vdW-DF2's tests of this slab with Cl, CO and an adatom, a finer k-mesh than the energies' moved an energy of adsorption by up to 0.03 eV (1.9%), a wider cell (where the site was the same) by 0.007 eV (0.5%), and more held layers by 0.07 eV (4.5%), where the percentages are of those energies' mean size.", "method": "Plane-wave PAW DFT in our DFT code. rev-vdW-DF2 made the structures and vibrations, from starts that learned potentials proposed, and r²SCAN+rVV10, optB88-vdW and RPBE are single points on those structures. optB88-vdW is close kin to rev-vdW-DF2, so their agreement shows little, and RPBE has no dispersion, so it binds large fragments too weakly. A star marks what is adsorbed. Each fragment is alone in its cell on a clean face, where a film that grows is crowded and rough. Energies are electronic, with no zero-point energy unless they say so. The slab is Al88Ti24, with its lowest 64 atoms held, in a cell of 1.87 nm² by 27.5 Å, with a dipole correction. Its k-mesh is 2×2 shifted for structures and 2×2 shifted for energies, which are extrapolated from a Gaussian smearing of 0.2 eV. Each energy had a search for lower electronic states. rev-vdW-DF2's also tested for a magnet, and the other methods have spin only where it found one. Wavenumbers are with the slab held still, so by the reduced mass the stretch of a bond to one of its atoms is too low, by up to about half where that atom is much the lighter. Reactants and products are each at their lowest found, and apart, from runs that aren't among those timed here. Atoms count as bonded within 1.22 times the sum of their covalent radii plus 0.1 Å, and hollows of different stacking aren't told apart.", "search": "The learned potential PET-MAD began 18 scans and 40 guesses with the bonds half made, and refined the lowest, which it also tried at 24 other places. Another learned potential climbed from 32 copies of the lowest tops. DFT tried 2 of the lowest paths, and a lower one may exist. Moves between sites and conformers are taken to be faster than the step. One calculator jumped between all these structures, which is the likely cause of any warning on its trajectory's energy.", "known_errors": ["Against 15 barriers of small molecules on Ru, Rh, Ir and NiAl, derived from measurements (three are those of functionals that match molecular beams, one of them RPBE), the mean absolute error was 0.41 eV (46% of the mean size) in rev-vdW-DF2, 0.50 (55%) in r²SCAN+rVV10, 0.35 (39%) in optB88-vdW and 0.16 (18%) in RPBE. On average rev-vdW-DF2 put the 7 from the gas 0.56 eV (77%) too low, the 5 splittings on the surface 0.29 eV (31%) too low and the 3 recombinations 0.28 eV (22%) too high. In rev-vdW-DF2, 29 differences between them of over 0.2 eV (0.87 on average) were 58% off, and 86% had the right sign. So rev-vdW-DF2 missed our pass mark (0.2 eV and 25%, with differences under 50% off and 85% right in sign). RPBE met it. Trends between faces are barely tested. No measured case had a halogen, a precursor or a large ligand, or was on Mo or a silicide.", "In all 26 whole reactions that were checked against tabulated enthalpies (of metal halides, carbonyls and RuO₄), all four methods put the way from the gaseous precursor to the film too far uphill, by a mean 1.6 to 1.9 eV a molecule (47% to 57% of the mean size). Their spread doesn't show this error, and how it's shared among the steps is unknown.", "A random 162 steps were searched again on PET-MAD alone, about three times as hard and from another seed. In rev-vdW-DF2 its top was over 0.1 eV lower (about 14% of a typical barrier) in 24, and that much higher in 11. Only 10 of the lower ones were converged saddles that lead to the products, and those were at most 0.5 eV lower.", "As a test of the program alone, VASP made r²SCAN+rVV10 single points on the same structures for 1099 steps of smaller fragments without spin. Its barriers differed from our DFT code's by a mean 0.004 eV (0.6% of their mean size), and by at most 0.03."], "outcome": "The top is a saddle that was converged on DFT's forces, with a negative curvature along its mode. DFT relaxations from its two sides gave the structures before and after it. Those could stop at 0.05 eV/Å, so either may be a shelf and no true minimum.", "top_above_the_reactants_eV": {"rev-vdW-DF2": 0.42, "r²SCAN+rVV10": 0.45, "optB88-vdW": 0.47, "RPBE": 0.42, "range": "0.05 eV, 11% of their mean size (0.05 eV without RPBE)"}, "reaction_energy_eV": {"rev-vdW-DF2": -1.05, "r²SCAN+rVV10": -1.13, "optB88-vdW": -0.95, "RPBE": -1.18, "range": "0.23 eV, 21% of their mean size (0.18 eV without RPBE)", "signs": "agree"}, "rates": {"about": "By transition-state theory, at kT/h over the highest in free energy of the top and the two sides, with no tunnelling, diffusion or count of equivalent paths. Where two fragments meet, a constant is per site, and is to be multiplied by both coverages. The adsorbate's atoms vibrate harmonically on a rigid slab, with imaginary modes and those under 50 cm⁻¹ raised to that, which understates the entropy of what is loosely bound.", "°C": [200, 300, 400], "forward": {"rev-vdW-DF2_zero_point_change_to_the_top_eV": -0.07, "rev-vdW-DF2_prefactor_over_the_top_at_300_°C_per_s": "8.5e+12", "log10_rate_constant_per_s": {"rev-vdW-DF2": [9.1, 9.8, 10.3], "r²SCAN+rVV10": [8.8, 9.5, 10.1], "optB88-vdW": [8.6, 9.4, 9.9], "RPBE": [9.1, 9.8, 10.3], "range": [0.5, 0.4, 0.4], "range_without_RPBE": [0.5, 0.4, 0.4]}}, "backward": {"rev-vdW-DF2_zero_point_change_to_the_top_eV": -0.03, "rev-vdW-DF2_prefactor_over_the_top_at_300_°C_per_s": "3.3e+12", "log10_rate_constant_per_s": {"rev-vdW-DF2": [-2.8, -0.1, 1.8], "r²SCAN+rVV10": [-4.0, -1.1, 0.9], "optB88-vdW": [-2.3, 0.3, 2.1], "RPBE": [-4.2, -1.3, 0.8], "range": [1.9, 1.6, 1.3], "range_without_RPBE": [1.7, 1.4, 1.2]}}}, "in_rev-vdW-DF2": {"apart": {"Al(N(CH3)2)3I*": "Al to 1 Al; N to 1 Al (×3)", "Al(N(CH3)2)2I*": "Al to 4 Al and 1 Ti; N to 1 Al (×2)", "N(CH3)2*": "N to 2 Al"}, "along_the_path": {"before": {"eV_against_the_top_on_the_structures_mesh": -0.42, "parting_Al1–N6_Å": 2.03, "bonded": "Al to 1 Al; N to 1 Al (×3)"}, "top": {"eV_against_the_top_on_the_structures_mesh": 0.0, "parting_Al1–N6_Å": 2.88, "bonded": "Al to 2 Al; N to 1 Al (×3)"}, "after": {"eV_against_the_top_on_the_structures_mesh": -0.16, "parting_Al1–N6_Å": 3.9, "bonded": "Al to 2 Al and 1 Ti; N to 1 Al (×3)"}}, "at_the_top": {"bonds_to_the_slab_Å": {"Al1–Al(s)": [2.89, 2.93], "N6–Al(s)": [1.9], "N15–Al(s)": [2.0], "N24–Al(s)": [2.01]}, "own_bonds_Å": {"C2–N6": 1.46, "N6–C7": 1.46, "Al1–N15": 2.01, "C11–N15": 1.48, "N15–C16": 1.49, "Al1–N24": 1.98, "C20–N24": 1.48, "N24–C25": 1.48, "Al1–I29": 2.65}, "bader_charge_e": -1.64, "bader_charges_e": {"Al1": 1.69, "C2": 0.32, "N6": -1.35, "C7": 0.31, "C11": 0.27, "N15": -1.5, "C16": 0.29, "C20": 0.29, "N24": -1.52, "C25": 0.27, "I29": -0.69}, "work_function_eV": {"clean": 4.31, "with_it": 4.36}, "largest_move_of_a_slab_atom_Å": 0.28, "wavenumbers_cm-1": "58i 38 52 65 82 85 102 133 157 160 169 192 199 204 211 230 239 241 245 258 269 288 298 312 313 344 361 376 460 480 502 511 523 876 887 902 1004 1014 1023 1059 1063 1068 1080 1091 1095 1113 1125 1131 1193 1196 1201 1373 1374 1378 1386 1397 1401 1403 1405 1407 1421 1424 1426 1428 1435 1443 1445 1454 1461 2827 2845 2851 2858 2863 2905 2909 2920 2939 2941 2955 2957 2966 2970 2979 3015 3028 3048", "structure_Å": "Al1 0.00 0.00 2.10; C2 -0.02 3.73 2.94; H3 -1.04 3.85 2.55; H4 -0.11 3.38 3.99; H5 0.45 4.73 2.96; N6 0.75 2.78 2.15; C7 2.11 2.75 2.68; H8 2.10 2.61 3.77; H9 2.68 3.67 2.44; H10 2.69 1.90 2.26; C11 2.02 -1.94 2.48; H12 2.13 -1.75 3.56; H13 2.58 -1.16 1.93; H14 2.48 -2.92 2.24; N15 0.58 -1.92 2.10; C16 -0.07 -2.97 2.93; H17 -1.07 -3.20 2.55; H18 0.52 -3.90 2.87; H19 -0.14 -2.65 3.98; C20 -2.72 -1.06 2.90; H21 -3.80 -0.84 2.84; H22 -2.58 -2.06 2.48; H23 -2.41 -1.05 3.96; N24 -1.98 -0.05 2.11; C25 -2.47 1.28 2.54; H26 -2.00 2.08 1.95; H27 -2.25 1.45 3.61; H28 -3.57 1.35 2.40; I29 0.40 0.35 4.70; Al(s) -2.07 -0.41 0.14; Al(s) 0.21 -2.18 0.15; Al(s) 0.58 2.79 0.26"}}, "notes": ["Whatever has over nine atoms other than H is in a wider cell than the rest. Each energy is taken against its own cell's clean slab."], "run_times": ["a search for a fragment's poses with the learned potential PET-MAD (141 atoms): 1,119 s on 16 vCPUs (AMD EPYC).", "a search for a step's saddles with the learned potential PET-MAD (141 atoms): 902 s on 16 vCPUs (AMD EPYC).", "rev-vdW-DF2 search for a saddle and its ends in our DFT code, with the learned potential PET-MAD choosing the steps (141 atoms): 653 s on 16 vCPUs (AMD EPYC).", "rev-vdW-DF2 relaxation of a slab in our DFT code (112 atoms): 39 s on 16 vCPUs (AMD EPYC).", "rev-vdW-DF2 single point on a slab in our DFT code, with a search for lower electronic states, 3 runs (112 to 141 atoms): 21 to 731 s each on 16 vCPUs (AMD EPYC, Intel Xeon).", "r²SCAN+rVV10 single point on a slab in our DFT code, with a search for lower electronic states, 2 runs (112 to 141 atoms): 117 to 121 s each on 16 vCPUs (AMD EPYC).", "optB88-vdW single point on a slab in our DFT code, with a search for lower electronic states, 2 runs (112 to 141 atoms): 41 to 58 s each on 16 vCPUs (AMD EPYC).", "RPBE single point on a slab in our DFT code, with a search for lower electronic states, 2 runs (112 to 141 atoms): 27 to 112 s each on 16 vCPUs (AMD EPYC, Intel Xeon).", "searches for saddles and their ends with a learned potential, and not DFT (141 atoms): 33 s on one shared H100.", "rev-vdW-DF2 force constants of an adsorbate by finite differences in our DFT code, 5 runs (141 atoms): 768 to 2,499 s each on 16 vCPUs (AMD EPYC, Intel Xeon)."]}